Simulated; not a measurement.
{"formula": "Cs2MgSn3Se8", "space_group": "P2_12_12_1", "property": "a calculation that gave no result", "of": "the gap and the moments in HISS, a hybrid with two range separations", "method": {"name": "a middle-range hybrid, starting from the crystal as relaxed in r²SCAN+rVV10", "program": "dft", "in_general": "HISS has exact exchange only at middle range (Lucero et al., 2012). Spin–orbit coupling and zero-point motion are left out. Allowing for those, in our tests it usually beat HSE06 in main-group semiconductors above 1.5 eV (tetrahedral ones mostly within 0.3), copper and silver halides, and wide-gap ionic crystals, though there it stays too narrow. Narrower gaps were too wide, and transition-metal oxides' by up to 3 eV. The DFT code gives the levels and the moments, and our own scripts find the band edges among them."}, "notes": ["Its times may leave out other runs that it had begun."], "structure": {"cell": {"a": 7.93, "b": 12.675, "c": 18.502}, "sites": [["Cs", "4a", 0.2426, 0.1835, 0.1545], ["Cs", "4a", 0.2483, 0.8753, 0.0524], ["Mg", "4a", 0.0171, 0.998, 0.3459], ["Sn", "4a", 0.0043, 0.4822, 0.6525], ["Sn", "4a", 0.232, 0.4289, 0.9848], ["Sn", "4a", 0.2392, 0.4443, 0.3209], ["Se", "4a", 0.0104, 0.1166, 0.9529], ["Se", "4a", 0.0144, 0.1114, 0.739], ["Se", "4a", 0.0268, 0.8791, 0.2329], ["Se", "4a", 0.035, 0.8737, 0.4564], ["Se", "4a", 0.2338, 0.6254, 0.1571], ["Se", "4a", 0.2379, 0.6258, 0.9519], ["Se", "4a", 0.2466, 0.8637, 0.85], ["Se", "4a", 0.2483, 0.6416, 0.3548]], "relaxed_in": "r²SCAN+rVV10", "starting_structure": "a measured one from the Crystallography Open Database"}, "notes_on_the_results": {"notes": ["The run of HISS didn't finish."]}, "run_times": {"this_calculation": ["HISS single point with band energies, unfinished (56 atoms, 4 k-points, bands at 1 k-point): 10 h on 32 vCPUs (AMD EPYC)."]}}